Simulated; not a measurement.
{"formula": "Cs2C2O4", "space_group": "P2_1/c", "property": "infrared spectrum", "method": {"name": "r²SCAN, from the harmonic vibrations at Γ and the Born charges", "program": "dft", "known_error": "In our tests of r²SCAN on 200 measured infrared and Raman lines of 41 crystals, half of the frequencies were within 1.6% and nine in ten within 7%, soft ones worst, but no intensity was compared with a measurement."}, "notes": ["By symmetry, the optical modes are 24Ag + 24Bg, seen in Raman spectra alone; and 23Au + 22Bu, seen in infrared spectra alone.", "Only a few kinds of bond are examined in naming a mode's motion, so it may also stretch others.", "The lines are at their harmonic, transverse frequencies. Stability away from Γ wasn't calculated. Intensities are areas, averaged over directions and for a mole of the formula as it's written. A relative one has the largest as 100, and is null where symmetry forbids the line. Brackets give the direction of the field that is absorbed. Only the main shares of the kinetic energy are given.", "The remaining notes are on the crystal's structure and ground state.", "The gap in r²SCAN is typically 20 to 30% too narrow, by our tests."], "caution": "The crystal's structure or ground state is in some doubt; see the notes after the results.", "values": {"infrared_active_lines": 45, "strongest_line_cm-1": 1570, "its_intensity_km_per_mol": 1194, "total_intensity_km_per_mol": 3378, "highest_polar_longitudinal_frequency_cm-1": 1623, "lines": [{"frequency_cm-1": 31, "symmetry": "Au (∥ b)", "relative_intensity": 0, "raman_active": false, "kinetic_energy": "Cs 77%, O 18%"}, {"frequency_cm-1": 40, "symmetry": "Ag", "relative_intensity": null, "raman_active": true, "kinetic_energy": "Cs 78%, O 17%"}, {"frequency_cm-1": 41, "symmetry": "Bg", "relative_intensity": null, "raman_active": true, "kinetic_energy": "Cs 87%"}, {"frequency_cm-1": 44, "symmetry": "Ag", "relative_intensity": null, "raman_active": true, "kinetic_energy": "Cs 80%"}, {"frequency_cm-1": 45, "symmetry": "Ag", "relative_intensity": null, "raman_active": true, "kinetic_energy": "Cs 97%"}, {"frequency_cm-1": 45, "symmetry": "Au (∥ b)", "relative_intensity": 0, "raman_active": false, "kinetic_energy": "Cs 79%, O 16%"}, {"frequency_cm-1": 49, "symmetry": "Ag", "relative_intensity": null, "raman_active": true, "kinetic_energy": "Cs 84%"}, {"frequency_cm-1": 49, "symmetry": "Au (∥ b)", "relative_intensity": 0, "raman_active": false, "kinetic_energy": "Cs 92%"}, {"frequency_cm-1": 51, "symmetry": "Bg", "relative_intensity": null, "raman_active": true, "kinetic_energy": "Cs 91%"}, {"frequency_cm-1": 52, "symmetry": "Bu (⊥ b)", "relative_intensity": 0, "raman_active": false, "kinetic_energy": "Cs 94%"}, {"frequency_cm-1": 52, "symmetry": "Ag", "relative_intensity": null, "raman_active": true, "kinetic_energy": "Cs 96%"}, {"frequency_cm-1": 54, "symmetry": "Bg", "relative_intensity": null, "raman_active": true, "kinetic_energy": "Cs 87%"}, {"frequency_cm-1": 57, "symmetry": "Bu (⊥ b)", "relative_intensity": 0, "raman_active": false, "kinetic_energy": "Cs 90%"}, {"frequency_cm-1": 60, "symmetry": "Bg", "relative_intensity": null, "raman_active": true, "kinetic_energy": "Cs 91%"}, {"frequency_cm-1": 63, "symmetry": "Bg", "relative_intensity": null, "raman_active": true, "kinetic_energy": "Cs 90%"}, {"frequency_cm-1": 63, "symmetry": "Bu (⊥ b)", "relative_intensity": 0, "raman_active": false, "kinetic_energy": "Cs 90%"}, {"frequency_cm-1": 64, "symmetry": "Ag", "relative_intensity": null, "raman_active": true, "kinetic_energy": "Cs 84%"}, {"frequency_cm-1": 65, "symmetry": "Au (∥ b)", "relative_intensity": 0, "raman_active": false, "kinetic_energy": "Cs 95%"}, {"frequency_cm-1": 69, "symmetry": "Bu (⊥ b)", "relative_intensity": 0, "raman_active": false, "kinetic_energy": "Cs 86%"}, {"frequency_cm-1": 74, "symmetry": "Bu (⊥ b)", "relative_intensity": 0, "raman_active": false, "kinetic_energy": "O 70%, Cs 25%"}, {"frequency_cm-1": 74, "symmetry": "Bg", "relative_intensity": null, "raman_active": true, "kinetic_energy": "Cs 63%, O 31%"}, {"frequency_cm-1": 77, "symmetry": "Au (∥ b)", "relative_intensity": 0, "raman_active": false, "kinetic_energy": "O 79%", "motion": "turns C₂O₄ groups"}, {"frequency_cm-1": 79, "symmetry": "Au (∥ b)", "relative_intensity": 0, "raman_active": false, "kinetic_energy": "Cs 66%, O 31%"}, {"frequency_cm-1": 82, "symmetry": "Au (∥ b)", "relative_intensity": 1, "raman_active": false, "kinetic_energy": "Cs 47%, O 44%"}, {"frequency_cm-1": 83, "symmetry": "Ag", "relative_intensity": null, "raman_active": true, "kinetic_energy": "O 84%"}, {"frequency_cm-1": 84, "symmetry": "Bu (⊥ b)", "relative_intensity": 4, "raman_active": false, "kinetic_energy": "O 74%"}, {"frequency_cm-1": 85, "symmetry": "Ag", "relative_intensity": null, "raman_active": true, "kinetic_energy": "O 81%", "motion": "turns C₂O₄ groups"}, {"frequency_cm-1": 86, "symmetry": "Bg", "relative_intensity": null, "raman_active": true, "kinetic_energy": "O 71%, C 17%", "motion": "shifts C₂O₄ groups"}, {"frequency_cm-1": 91, "symmetry": "Bg", "relative_intensity": null, "raman_active": true, "kinetic_energy": "O 74%, Cs 19%", "motion": "turns C₂O₄ groups"}, {"frequency_cm-1": 95, "symmetry": "Ag", "relative_intensity": null, "raman_active": true, "kinetic_energy": "O 74%"}, {"frequency_cm-1": 95, "symmetry": "Bg", "relative_intensity": null, "raman_active": true, "kinetic_energy": "O 70%, Cs 27%"}, {"frequency_cm-1": 98, "symmetry": "Bu (⊥ b)", "relative_intensity": 2, "raman_active": false, "kinetic_energy": "O 80%", "motion": "turns C₂O₄ groups"}, {"frequency_cm-1": 99, "symmetry": "Au (∥ b)", "relative_intensity": 1, "raman_active": false, "kinetic_energy": "O 76%", "motion": "turns C₂O₄ groups"}, {"frequency_cm-1": 107, "symmetry": "Bg", "relative_intensity": null, "raman_active": true, "kinetic_energy": "O 68%, Cs 18%"}, {"frequency_cm-1": 107, "symmetry": "Au (∥ b)", "relative_intensity": 0, "raman_active": false, "kinetic_energy": "O 66%, Cs 17%, C 16%"}, {"frequency_cm-1": 107, "symmetry": "Ag", "relative_intensity": null, "raman_active": true, "kinetic_energy": "O 59%, Cs 25%, C 16%"}, {"frequency_cm-1": 109, "symmetry": "Bu (⊥ b)", "relative_intensity": 8, "raman_active": false, "kinetic_energy": "O 59%, Cs 24%, C 17%", "motion": "shifts C₂O₄ groups"}, {"frequency_cm-1": 117, "symmetry": "Bu (⊥ b)", "relative_intensity": 5, "raman_active": false, "kinetic_energy": "O 78%", "motion": "turns C₂O₄ groups"}, {"frequency_cm-1": 118, "symmetry": "Ag", "relative_intensity": null, "raman_active": true, "kinetic_energy": "O 72%, C 16%"}, {"frequency_cm-1": 120, "symmetry": "Au (∥ b)", "relative_intensity": 0, "raman_active": false, "kinetic_energy": "O 73%, C 16%"}, {"frequency_cm-1": 123, "symmetry": "Bg", "relative_intensity": null, "raman_active": true, "kinetic_energy": "O 82%"}, {"frequency_cm-1": 126, "symmetry": "Au (∥ b)", "relative_intensity": 4, "raman_active": false, "kinetic_energy": "O 79%"}, {"frequency_cm-1": 126, "symmetry": "Ag", "relative_intensity": null, "raman_active": true, "kinetic_energy": "O 84%", "motion": "turns C₂O₄ groups"}, {"frequency_cm-1": 129, "symmetry": "Bg", "relative_intensity": null, "raman_active": true, "kinetic_energy": "O 75%, C 20%", "motion": "shifts C₂O₄ groups"}, {"frequency_cm-1": 134, "symmetry": "Ag", "relative_intensity": null, "raman_active": true, "kinetic_energy": "O 87%"}, {"frequency_cm-1": 137, "symmetry": "Bu (⊥ b)", "relative_intensity": 0, "raman_active": false, "kinetic_energy": "O 95%", "motion": "bends C₂O₄ groups"}, {"frequency_cm-1": 145, "symmetry": "Bu (⊥ b)", "relative_intensity": 0, "raman_active": false, "kinetic_energy": "O 74%, C 23%", "motion": "shifts C₂O₄ groups"}, {"frequency_cm-1": 145, "symmetry": "Bg", "relative_intensity": null, "raman_active": true, "kinetic_energy": "O 87%", "motion": "bends C₂O₄ groups"}, {"frequency_cm-1": 148, "symmetry": "Au (∥ b)", "relative_intensity": 0, "raman_active": false, "kinetic_energy": "O 95%", "motion": "bends C₂O₄ groups"}, {"frequency_cm-1": 275, "symmetry": "Ag", "relative_intensity": null, "raman_active": true, "kinetic_energy": "O 86%", "motion": "bends C₂O₄ groups"}, {"frequency_cm-1": 275, "symmetry": "Bu (⊥ b)", "relative_intensity": 0, "raman_active": false, "kinetic_energy": "O 87%", "motion": "bends C₂O₄ groups"}, {"frequency_cm-1": 277, "symmetry": "Au (∥ b)", "relative_intensity": 1, "raman_active": false, "kinetic_energy": "O 84%, C 16%", "motion": "bends C₂O₄ groups"}, {"frequency_cm-1": 279, "symmetry": "Bg", "relative_intensity": null, "raman_active": true, "kinetic_energy": "O 85%", "motion": "bends C₂O₄ groups"}, {"frequency_cm-1": 282, "symmetry": "Au (∥ b)", "relative_intensity": 0, "raman_active": false, "kinetic_energy": "O 85%", "motion": "bends C₂O₄ groups"}, {"frequency_cm-1": 286, "symmetry": "Bg", "relative_intensity": null, "raman_active": true, "kinetic_energy": "O 88%", "motion": "bends C₂O₄ groups"}, {"frequency_cm-1": 288, "symmetry": "Ag", "relative_intensity": null, "raman_active": true, "kinetic_energy": "O 85%", "motion": "bends C₂O₄ groups"}, {"frequency_cm-1": 292, "symmetry": "Bu (⊥ b)", "relative_intensity": 0, "raman_active": false, "kinetic_energy": "O 84%, C 15%", "motion": "bends C₂O₄ groups"}, {"frequency_cm-1": 425, "symmetry": "Bu (⊥ b)", "relative_intensity": 0, "raman_active": false, "kinetic_energy": "O 92%", "motion": "bends C₂O₄ groups"}, {"frequency_cm-1": 427, "symmetry": "Ag", "relative_intensity": null, "raman_active": true, "kinetic_energy": "O 92%", "motion": "bends C₂O₄ groups"}, {"frequency_cm-1": 427, "symmetry": "Au (∥ b)", "relative_intensity": 0, "raman_active": false, "kinetic_energy": "O 92%", "motion": "bends C₂O₄ groups"}, {"frequency_cm-1": 428, "symmetry": "Bg", "relative_intensity": null, "raman_active": true, "kinetic_energy": "O 92%", "motion": "bends C₂O₄ groups"}, {"frequency_cm-1": 743, "symmetry": "Au (∥ b)", "relative_intensity": 2, "raman_active": false, "kinetic_energy": "O 72%, C 28%", "motion": "bends C₂O₄ groups"}, {"frequency_cm-1": 743, "symmetry": "Bu (⊥ b)", "relative_intensity": 9, "raman_active": false, "kinetic_energy": "O 72%, C 28%", "motion": "bends C₂O₄ groups"}, {"frequency_cm-1": 745, "symmetry": "Ag", "relative_intensity": null, "raman_active": true, "kinetic_energy": "O 72%, C 28%", "motion": "bends C₂O₄ groups"}, {"frequency_cm-1": 748, "symmetry": "Bg", "relative_intensity": null, "raman_active": true, "kinetic_energy": "O 73%, C 27%", "motion": "bends C₂O₄ groups"}, {"frequency_cm-1": 827, "symmetry": "Au (∥ b)", "relative_intensity": 2, "raman_active": false, "kinetic_energy": "C 79%, O 21%", "motion": "bends C₂O₄ groups"}, {"frequency_cm-1": 828, "symmetry": "Ag", "relative_intensity": null, "raman_active": true, "kinetic_energy": "C 79%, O 21%", "motion": "bends C₂O₄ groups"}, {"frequency_cm-1": 828, "symmetry": "Bg", "relative_intensity": null, "raman_active": true, "kinetic_energy": "C 79%, O 21%", "motion": "bends C₂O₄ groups"}, {"frequency_cm-1": 828, "symmetry": "Bu (⊥ b)", "relative_intensity": 1, "raman_active": false, "kinetic_energy": "C 79%, O 21%", "motion": "bends C₂O₄ groups"}, {"frequency_cm-1": 856, "symmetry": "Bu (⊥ b)", "relative_intensity": 2, "raman_active": false, "kinetic_energy": "C 84%, O 16%", "motion": "bends C₂O₄ groups"}, {"frequency_cm-1": 856, "symmetry": "Au (∥ b)", "relative_intensity": 0, "raman_active": false, "kinetic_energy": "C 84%, O 16%", "motion": "bends C₂O₄ groups"}, {"frequency_cm-1": 856, "symmetry": "Ag", "relative_intensity": null, "raman_active": true, "kinetic_energy": "C 84%, O 16%", "motion": "bends C₂O₄ groups"}, {"frequency_cm-1": 857, "symmetry": "Bg", "relative_intensity": null, "raman_active": true, "kinetic_energy": "C 84%, O 16%", "motion": "bends C₂O₄ groups"}, {"frequency_cm-1": 895, "symmetry": "Bu (⊥ b)", "relative_intensity": 0, "raman_active": false, "kinetic_energy": "O 75%, C 25%", "motion": "stretches C–C"}, {"frequency_cm-1": 896, "symmetry": "Au (∥ b)", "relative_intensity": 0, "raman_active": false, "kinetic_energy": "O 75%, C 25%", "motion": "stretches C–C"}, {"frequency_cm-1": 896, "symmetry": "Ag", "relative_intensity": null, "raman_active": true, "kinetic_energy": "O 75%, C 25%", "motion": "stretches C–C"}, {"frequency_cm-1": 896, "symmetry": "Bg", "relative_intensity": null, "raman_active": true, "kinetic_energy": "O 75%, C 25%", "motion": "stretches C–C"}, {"frequency_cm-1": 1315, "symmetry": "Au (∥ b)", "relative_intensity": 8, "raman_active": false, "kinetic_energy": "O 55%, C 45%", "motion": "stretches C–O symmetrically"}, {"frequency_cm-1": 1316, "symmetry": "Ag", "relative_intensity": null, "raman_active": true, "kinetic_energy": "O 54%, C 46%", "motion": "stretches C–O symmetrically"}, {"frequency_cm-1": 1318, "symmetry": "Bu (⊥ b)", "relative_intensity": 42, "raman_active": false, "kinetic_energy": "O 55%, C 45%", "motion": "stretches C–O symmetrically"}, {"frequency_cm-1": 1319, "symmetry": "Bg", "relative_intensity": null, "raman_active": true, "kinetic_energy": "O 54%, C 46%", "motion": "stretches C–O symmetrically"}, {"frequency_cm-1": 1486, "symmetry": "Au (∥ b)", "relative_intensity": 0, "raman_active": false, "kinetic_energy": "C 68%, O 32%", "motion": "stretches C–O symmetrically"}, {"frequency_cm-1": 1487, "symmetry": "Bg", "relative_intensity": null, "raman_active": true, "kinetic_energy": "C 68%, O 32%", "motion": "stretches C–O symmetrically"}, {"frequency_cm-1": 1487, "symmetry": "Ag", "relative_intensity": null, "raman_active": true, "kinetic_energy": "C 68%, O 32%", "motion": "stretches C–O symmetrically"}, {"frequency_cm-1": 1487, "symmetry": "Bu (⊥ b)", "relative_intensity": 1, "raman_active": false, "kinetic_energy": "C 68%, O 32%", "motion": "stretches C–O symmetrically"}, {"frequency_cm-1": 1555, "symmetry": "Ag", "relative_intensity": null, "raman_active": true, "kinetic_energy": "C 70%, O 30%", "motion": "stretches C–O antisymmetrically"}, {"frequency_cm-1": 1560, "symmetry": "Au (∥ b)", "relative_intensity": 61, "raman_active": false, "kinetic_energy": "C 69%, O 31%", "motion": "stretches C–O antisymmetrically"}, {"frequency_cm-1": 1563, "symmetry": "Bg", "relative_intensity": null, "raman_active": true, "kinetic_energy": "C 69%, O 31%", "motion": "stretches C–O antisymmetrically"}, {"frequency_cm-1": 1570, "symmetry": "Bu (⊥ b)", "relative_intensity": 100, "raman_active": false, "kinetic_energy": "C 69%, O 31%", "motion": "stretches C–O antisymmetrically"}, {"frequency_cm-1": 1573, "symmetry": "Ag", "relative_intensity": null, "raman_active": true, "kinetic_energy": "C 69%, O 31%", "motion": "stretches C–O antisymmetrically"}, {"frequency_cm-1": 1581, "symmetry": "Au (∥ b)", "relative_intensity": 8, "raman_active": false, "kinetic_energy": "C 69%, O 31%", "motion": "stretches C–O antisymmetrically"}, {"frequency_cm-1": 1586, "symmetry": "Bg", "relative_intensity": null, "raman_active": true, "kinetic_energy": "C 69%, O 31%", "motion": "stretches C–O antisymmetrically"}, {"frequency_cm-1": 1594, "symmetry": "Bu (⊥ b)", "relative_intensity": 14, "raman_active": false, "kinetic_energy": "C 69%, O 31%", "motion": "stretches C–O antisymmetrically"}]}, "structure": {"cell": {"a": 6.587, "b": 10.968, "c": 8.641, "beta": 97.28}, "sites": [["Cs", "4e", 0.2144, 0.2018, 0.0177], ["Cs", "4e", 0.2693, 0.5894, 0.1663], ["C", "4e", 0.1894, 0.5563, 0.7754], ["C", "4e", 0.3343, 0.6085, 0.6671], ["O", "4e", 0.046, 0.625, 0.8052], ["O", "4e", 0.2262, 0.0494, 0.3297], ["O", "4e", 0.2768, 0.6072, 0.5227], ["O", "4e", 0.5002, 0.152, 0.7657]], "relaxed_in": "r²SCAN", "starting_structure": "a measured one from the Crystallography Open Database"}, "ground_state": {"method": "r²SCAN", "program": "dft", "energy_above_hull_meV_per_atom": 19, "magnetic_order": "none"}, "notes_on_the_results": {"notes": ["The Born charges, as means over directions and each element's atoms, are 1.36 for Cs, 1.41 for C and −1.39 for O. A line's dipole needn't follow from the mean Born charges, since their principal values run from 0.05 to 2.82 for C and from −2.30 to −0.73 for O.", "The remaining notes are on the crystal's structure and ground state.", "Only estimates put some other structures of this formula higher, so one may still be lower. They rest partly on a stored DFT result in the DFT code's r²SCAN+rVV10, shifted by a fit to the scale of the DFT code's r²SCAN, and partly on a structure that a learned potential relaxed, and DFT didn't."]}, "run_times": {"this_property": ["r²SCAN DFPT Γ-point phonons, permittivity and Born charges with their ground state (32 atoms, 20 k-points, further k-points of its own for the field's response): 81 s on 16 vCPUs (AMD EPYC)."]}}